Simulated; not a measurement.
{"formula": "HgInCl", "space_group": "I4/mmm", "property": "optical response and colour of a metal", "method": {"name": "r²SCAN+rVV10", "program": "dft", "known_error": "In our tests on 21 metals, its reflectance near 633 nm missed the measured one by 4 percentage points in the median, but by 19 to 28 in copper, TiN and AuAl₂, and in an earlier test by 38 in VN."}, "notes": ["The spectrum is that of independent particles, without local fields or spin–orbit coupling. The free electrons' damping isn't calculated, but taken as 0.1 eV. The transitions between bands are smeared by 0.1 eV, and their lifetimes, which would smooth peaks and dips, are left out.", "A reflectance is a flat surface's at normal incidence, and the colour is that of its mirror reflection in daylight. They and ε are means over polarisations. The film is free-standing and has that mean ε, and the sunlight is AM1.5G. The sphere is far smaller than the wavelength, and a value for a range is a mean over photon energy.", "The lowest plasmon is taken as the first energy at which ε₁ rises through zero with an ε₂ under 2, or under 5 if that zero is sharp. The strongest peak of energy loss can lie far higher."], "structure": {"cell": {"a": 4.298, "c": 17.833}, "sites": [["Hg", "4c", 0, 0.5, 0], ["In", "4e", 0, 0, 0.1526], ["Cl", "4e", 0, 0, 0.3112]], "relaxed_in": "r²SCAN+rVV10", "starting_structure": "a calculated one from the Alexandria database"}, "values": {"unscreened_plasma_energy_of_free_electrons_eV": 2.41, "least_unscreened_plasma_energy_over_polarisations_eV": 0.91, "polarisation_of_plasmon_and_onset": "across c", "lowest_plasmon_eV": 0.87, "interband_onset_eV": null, "width_of_clear_window_above_plasmon_eV": 0.66, "reflectance_percent": {"450 nm": 50, "550 nm": 42, "633 nm": 36, "650 nm": 36}, "permittivity_at_633_nm": {"ε1": 15, "ε2": 5.3}, "interband_ε2": {"0.5 eV": 0.95, "0.75 eV": 0.29, "1 eV": 0.13, "1.25 eV": 0.13, "1.5 eV": 0.76, "2 eV": 5.5, "3 eV": 16, "5 eV": 4.4}, "colour_CIELAB": {"L*": 71, "a*": -2, "b*": -9, "C*": 9}, "sunlight_absorbed_by_an_opaque_piece_percent": 63, "daylight_through_a_10_nm_film_percent": 34, "width_of_hyperbolic_range_eV": 0.35, "absorption_of_a_small_sphere_in_water_um2_per_um3": {"400 to 700 nm": 8.2, "700 to 1350 nm": 0.99}, "mean_interband_ε2_from_800_to_2500_nm": 0.33}, "ground_state": {"method": "r²SCAN+rVV10", "program": "dft", "energy_above_hull_meV_per_atom": 33, "magnetic_order": "none"}, "notes_on_the_results": {"notes": ["The free electrons' plasma energy is 2.41 eV (2.9 across c and 0.9 along c). The plasmon is given for light polarised across c, where the crystal conducts best. With the transitions between bands, the lowest plasmon lies at 0.87 eV, where that polarisation's ε₁ rises through zero and ε₂, with the free electrons' part, is 1.5. By axis, the lowest plasmons are: 0.87 eV across c and 6.99 eV (a zero at 0.39 eV is too damped) along c.", "Up to 8 eV, the mean ε₂ of the transitions between bands has a local peak of 18 at 2.8 eV. For light polarised across c, the ε₂ of the transitions between bands is already over 1 at 0.3 eV, the lowest energy that is looked at, so no onset is given. But it falls under 1 higher up. Counting only energies below 5 eV, it stays there longest from 0.52 eV, and that stretch ends at 1.52 eV. It stays under 1 from the plasmon up to 1.52 eV, which is a clear window of 0.66 eV.", "At 633 nm, depending on the polarisation, it reflects 38% across c and 33% along c, a contrast of 5 points.", "Between 0.5 and 5 eV, a small sphere of it in water absorbs with its most prominent peak at 0.77 eV, where its cross-section for each volume is 25 μm² per μm³ and ε is −3.2 + 2.2i for the polarisation that absorbs most. By 5 eV that cross-section has risen further, to 90. The sphere's plasmon needs ε₁ near −3.5 and a small ε₂.", "From 0.45 eV to 0.80 eV the crystal is hyperbolic: ε₁ is negative for one polarisation and positive for another, and in both larger in size than ε₂. The loss matters least at 0.51 eV, where ε is −21 + 7.0i across c and 4.1 + 1.2i along c. Its lower end is set by the positive ε₁, and just beyond it ε is 2.1 + 2.4i along c. Its upper end is set by the negative ε₁, and just beyond it ε is −1.7 + 1.9i across c.", "The remaining notes are on the crystal's structure and ground state.", "The crystal's relaxation began in space group C2/m with 6 atoms in the primitive cell, and ended within 0.03 Å of the higher symmetry of space group I4/mmm."]}, "run_times": {"this_property": ["r²SCAN+rVV10 single point with independent-particle optics (6 atoms, 392 k-points, 196-point k-mesh for the optics, 87 bands, k·p interpolation between the k-points): 1.7 min on 4 vCPUs (Intel Xeon)."]}}